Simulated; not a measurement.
{"formula": "Sr5Pa3O12", "space_group": "P-62m", "property": "electric field gradients and quadrupole couplings", "method": {"name": "r²SCAN", "program": "dft", "known_error": "In our tests on 74 crystals, none a known magnet or with a U, 83 quadrupole couplings lay typically 10% from the measured ones, but small ones can be far off, and in four salts with nearly degenerate d orbitals Fe's Mössbauer splittings were mostly 1.6 to 3 times too large."}, "notes": ["The gradients are for atoms at rest. Vzz is the tensor's principal value of largest size. A coupling is the size of eQVzz/h, for the isotope's tabulated quadrupole moment Q (Stone, IAEA, INDC(NDS)-0833, 2021). A site's number counts its element's sites in the structure's order.", "Spin–orbit coupling is left out, which can move the gradients at and beside Pa. In our tests it moved some heavy elements' by next to nothing, and Bi's in Bi₂Se₃ by over half.", "The gradients are those of the magnetic state, whose order, uneven filling of the orbitals or slight distortion can give a site a gradient or an asymmetry that the structure's symmetry forbids. Where it makes a site's atoms differ, the largest is given. An NQR line leaves out the hyperfine field of that order, which would split it.", "The remaining notes are on the crystal's structure and ground state.", "Few compounds of Pa have been made, so a missing competing phase is likelier than usual.", "r²SCAN can give a metal moments that are too large, or that the real one lacks, and can choose the wrong order."], "caution": "Some of these results are doubtful; see the notes after them.", "structure": {"cell": {"a": 10.179, "c": 3.619}, "sites": [["Sr", "2c", "1/3", "2/3", 0], ["Sr", "3f", 0.2849, 0, 0], ["Pa", "3g", 0.656, 0, 0.5], ["O", "3f", 0.5264, 0, 0], ["O", "3f", 0.7922, 0, 0], ["O", "6k", 0.2052, 0.4468, 0.5]], "relaxed_in": "r²SCAN", "starting_structure": "a guess, made by putting other elements into another crystal's structure, and relaxing or resizing it with learned potentials"}, "values": {"sites": {"Sr1": {"Vzz_1e21_V_per_m2": -3.36, "asymmetry": 0.0, "isotope": "87Sr", "quadrupole_coupling_size_MHz": 24.8, "highest_NQR_line_MHz": 4.13}, "Sr2": {"Vzz_1e21_V_per_m2": 7.59, "asymmetry": 0.06, "isotope": "87Sr", "quadrupole_coupling_size_MHz": 55.9, "highest_NQR_line_MHz": 9.32}, "Pa": {"Vzz_1e21_V_per_m2": null}, "O1": {"Vzz_1e21_V_per_m2": 1.69, "asymmetry": 0.02, "Vzz_axis": "at right angles to c", "isotope": "17O", "quadrupole_coupling_size_MHz": 1.05, "highest_NQR_line_MHz": 0.314}, "O2": {"Vzz_1e21_V_per_m2": 0.63, "asymmetry": 0.5, "Vzz_axis": "along c", "isotope": "17O", "quadrupole_coupling_size_MHz": 0.388, "highest_NQR_line_MHz": 0.111}, "O3": {"Vzz_1e21_V_per_m2": -2.07, "asymmetry": 0.65, "Vzz_axis": "at right angles to c (towards a neighbouring Pa)", "isotope": "17O", "quadrupole_coupling_size_MHz": 1.28, "highest_NQR_line_MHz": 0.359}}}, "ground_state": {"method": "r²SCAN", "program": "dft", "energy_above_hull_meV_per_atom": 0, "magnetic_order": "ferromagnetic", "kind_of_order_is_decided_in_this_method": false}, "notes_on_the_results": {"notes": ["In 10²¹ V/m², Vzz comes out as +64.3 (asymmetry 0.55) at Pa. That isn't given as a value, since the f shell may be partly filled, and this calculation can't be relied on for which of its orbitals are filled.", "By Löwdin's projections, O1's p orbital along the axis of Vzz holds 1.62 electrons, and the two across it 1.61 each on average; O2's p orbital along the axis of Vzz holds 1.59 electrons, and the two across it 1.63 each on average; O3's p orbital along the axis of Vzz holds 1.62 electrons, and the two across it 1.63 each on average. These counts move charge from anions to cations, so they compare only between sites with like neighbours, and to about 0.03 electron. In our tests an imbalance of under 0.2 electron followed the gradient poorly.", "At Sr1 and Sr2, a coarser mesh of k-points may change the gradient by up to a quarter, or by 0.04 × 10²¹ V/m² where it is small.", "The remaining notes are on the crystal's structure and ground state.", "The magnetic order is undecided, since the lowest states are too close to rank with confidence.", "r²SCAN puts the filled 5f levels of protactinium too high and the empty ones too low, which can close a gap, and then makes its magnetic order unreliable. Such salts are usually insulators, so the real crystal may well have a gap."]}, "run_times": {"this_property": ["r²SCAN single point with electric field gradients, 2 runs (20 atoms, spin-polarised): 2.4 min (350 k-points) and 5.0 min (882 k-points) on 16 vCPUs (Intel Xeon).", "r²SCAN single point (20 atoms, 504 k-points, spin-polarised): 80 s on 16 vCPUs (AMD EPYC).", "Together these used 2.3 vCPU-hours."]}}